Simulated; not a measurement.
{"formula": "LiMnFeF6", "space_group": "P321", "property": "magnetic ground state among collinear orders", "method": {"name": "r²SCAN+U (U = 1.7 eV on Mn and 2.5 eV on Fe)", "program": "dft", "known_error": "On oxides and halides with a U in our tests, it told rightly whether a magnet has a net moment or is an antiferromagnet in 158 of 184, missed measured ordered moments by 0.3 μB on average, and gave an order to 10 of 11 that really have none. Its competing phases and elements may have used one too. Put on one zero, their energies agreed within 0.13 meV per atom in nine of ten, but about one magnetic run in fifty ended in another state."}, "notes": ["The moments are spins alone, and a site's is that within a sphere whose radius is about 0.4 of its atom's shortest bond.", "A label such as Fe1 counts that element's sites, in the structure's order.", "In our tests on five chlorides and bromides, the gap in r²SCAN with a U was up to 1.5 eV too narrow. We have tested no fluoride, whose gap may be several eV too narrow."], "caution": "Some of these results are doubtful; see the notes after them.", "structure": {"cell": {"a": 8.715, "c": 4.721}, "sites": [["Li", "3e", 0.2959, 0, 0], ["Mn", "3f", 0.6367, 0, 0.5], ["Fe", "1b", 0, 0, 0.5], ["Fe", "2d", "1/3", "2/3", 0.9997], ["F", "6g", 0.0993, 0.8849, 0.7271], ["F", "6g", 0.1213, 0.5415, 0.7697], ["F", "6g", 0.2213, 0.7689, 0.2265]], "relaxed_in": "r²SCAN+U (U = 1.7 eV on Mn and 2.5 eV on Fe)", "starting_structure": "a calculated one from the Materials Project"}, "values": {"magnetic_order": "ferrimagnetic", "kind_of_order_is_decided_in_this_method": true, "net_moment_μB_per_formula_unit": 0.0, "site_moments_μB": {"Mn": 4.21, "Fe1": -4.09, "Fe2": -4.06, "F1": -0.07, "F2": -0.06, "F3": -0.06}, "list_of_orders": [{"order": "the ground state's order (spins opposed in all of the Fe1–Mn pairs at 3.16 Å and all of the Fe2–Mn pairs at 3.66 Å)", "energy_meV_per_magnetic_atom": -51}, {"order": "spins opposed in none of the Fe1–Mn pairs at 3.16 Å and all of the Fe2–Mn pairs at 3.66 Å", "energy_meV_per_magnetic_atom": -49}, {"order": "spins opposed in 2/3 of the Fe1–Mn pairs at 3.16 Å and 2/3 of the Fe2–Mn pairs at 3.66 Å", "energy_meV_per_magnetic_atom": -34}, {"order": "parallel spins", "energy_meV_per_magnetic_atom": 0}]}, "ground_state": {"method": "r²SCAN+U", "program": "dft", "energy_above_hull_meV_per_atom": 12}, "notes_on_the_results": {"notes": ["By their coarse meshes of k-points, the list's energies can be several meV off.", "The crystal lies 12 meV per atom above another structure of this formula, one from the Materials Project in space group P321 too but with its atoms arranged differently.", "Spins are opposed in all of the Fe1–Mn pairs at 3.17 Å and in all of the Fe2–Mn pairs at 3.65 Å.", "This is the lowest state found from 17 collinear starts. The list's distances and energies, per Mn or Fe atom, are from rougher runs with fewer k-points, on the structure relaxed from parallel spins. With the two compared states relaxed and with the full k-points, this state lies 54 meV per Mn or Fe atom below parallel spins. The list leaves out further states, from −34 up."]}}